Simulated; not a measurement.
{"formula": "ScRu2Al", "space_group": "P4/mmm", "property": "Mössbauer parameters", "of": {"nucleus": "99Ru"}, "method": {"name": "r²SCAN", "program": "dft", "known_error": "In our tests its isomer shifts missed 11 measured ones by 0.06 mm/s on average, of a range of 1.9."}, "notes": ["The parameters are for atoms at rest. Velocities are for the γ ray of 89.4 keV. The coupling is eQVzz, for the excited level's tabulated quadrupole moment Q of +231 mb (Stone, IAEA, INDC(NDS)-0833, 2021).", "The isomer shift is against Ru metal, from the density at the nucleus by a straight line that is fitted to the measured shifts of 11 sites. Four of those are complex ions, which we calculated in salts of our own choice. We haven't compared this nucleus's calculated couplings with measured ones.", "Where the asymmetry is near 1, the signs and Vzz's axis say little."], "caution": "The crystal's structure or ground state is in some doubt; see the notes after the results.", "values": {"sites": {"Ru": {"isomer_shift_mm_per_s": -0.3, "quadrupole_coupling_mm_per_s": 0.31, "Vzz_1e21_V_per_m2": 4.03, "asymmetry": 0.99}}}, "structure": {"cell": {"a": 4.336, "c": 3.136}, "sites": [["Sc", "1a", 0, 0, 0], ["Ru", "2e", 0, 0.5, 0.5], ["Al", "1c", 0.5, 0.5, 0]], "relaxed_in": "r²SCAN", "starting_structure": "a calculated one from the Alexandria database"}, "ground_state": {"method": "r²SCAN", "program": "dft", "energy_above_hull_meV_per_atom": 8, "magnetic_order": "none"}, "notes_on_the_results": {"notes": ["At Ru the asymmetry is so near 1 that the quadrupole coupling and Vzz have no sign.", "By Löwdin's projections, Ru's d orbitals hold 7.57 electrons, and dxy + dx²−y² − (dxz + dyz)/2 − dz² is −0.12, with z along the axis of Vzz. These counts move charge from anions to cations, so they compare only between sites with like neighbours, and to about 0.03 electron. A positive imbalance makes Vzz more positive, but uneven p orbitals, which aren't counted, often outweigh it.", "The remaining notes are on the crystal's structure and ground state.", "Learned potentials relaxed some other structures of this formula and put them higher, and DFT didn't calculate them, so one may still be lower."]}, "run_times": {"this_property": ["r²SCAN single point with electric field gradients (4 atoms, 16,200 k-points): 12 s on 16 vCPUs (AMD EPYC).", "r²SCAN single point with electric field gradients (4 atoms, 6,656 k-points): 18 s on 4 vCPUs (AMD EPYC).", "r²SCAN single point (4 atoms, 3,388 k-points): 14 s on 4 vCPUs (AMD EPYC).", "Together these used 5.3 vCPU-minutes."]}}